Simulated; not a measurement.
{"film": "amorphous In–Ga–Zn oxide (In:Ga:Zn = 1:3:6)", "defect": "one added H", "method": "Plane-wave PAW DFT in VASP 6.6.1, with the potentials In_d, Ga_d_GW, Zn, O and H, at 450 eV, in a periodic amorphous cell of about 72 metal atoms, made self-consistent at the one k-point (¼, ¼, ¼). Each run begins with a rough one in PBEsol, which in a charged cell gives a BRMIX warning, as it starts from neutral atoms. Every run is a single point at a structure that r²SCAN relaxed in our DFT code, in a cell that a learned potential had quenched. A defect's structure is a minimum from a search about one site. It needn't be the lowest there, nor its charge the stable one. The cell has one defect for about 100 O, and a uniform background cancels any charge. Its O are matched to the perfect film's by the least movement, which also names any vacant site, and a distance from the defect is from the nearest of that site and its H. The O K edge is the absorption of X-rays by one O's 1s electron, in the dipole approximation, as the mean of three polarisations. The cell is made self-consistent, without spin, with a whole 1s electron or half of one taken from that O and from the cell, in the meta-GGA r²SCAN or LAK. With that density held, the empty levels are found at four special k-points. A line's energy is its level, plus the cost in total energy of the whole hole in the same functional, plus one constant for each method, which puts crystalline ZnO's highest peak at 537.6 eV, the median of seven published spectra, which span 1.1 eV. Lines are Gaussians, 1 eV wide at half height, and there are no vibrations or excitations of a second electron. Everything is for 528 to 548 eV. The edge is where the cross-section first reaches 0.25 Mb, the mean energy is weighted by it, and a peak is a maximum that stands out by 3% of the highest. An initial-state shift is the depth of r²SCAN's 1s level with no hole, less the mean in the perfect cell. For that, the levels of the half of the atoms that lie furthest from the defect are aligned with the perfect cell's. The O is the hydroxyl's, or at a vacancy the one within 4 Å whose level the vacancy changes most, up or down. It's compared with the O at the same site of the perfect film. A film's spectrum would be the mean over all its O. The initial-state shifts aren't corrected for the charged defect's periodic images or background. In, Ga and Zn count as bonded to O within 2.65, 2.35 and 2.5 Å, and to H within 2.45, 2.2 and 2.25, and H to O within 1.3.", "film's_making": "The film is modelled by 8 cubic, periodic and stoichiometric cells of 154 atoms, with no surface and no hydrogen of their own. A learned potential cooled each from a melt, at 10 K/ps from 1,900 to 700 K, at no pressure. r²SCAN relaxed the cells to zero pressure, though a cube keeps a shear stress of about 1 GPa, and aged them: it put a vacancy (neutral, and +2) or a proton at each O, or a hydride beside each metal atom, relaxed, undid that and relaxed again, and kept any form that was over 0.04 eV lower with no O–O or metal–metal bond. A wider search can still find lower ones. A sputtered or ALD film isn't made so, and its structure may differ.", "known_errors": "At three sites in r²SCAN with a whole hole, a 3×3×3 mesh in place of the four k-points changed the cross-section by 1% on average, and moved the edge and peaks by at most 0.1 eV, though a faint peak can come or go. No larger cell was tried, and no second code has repeated a spectrum.", "lab_check": "Six measured peaks of crystalline β-Ga₂O₃, In₂O₃ and Mg(OH)₂ were compared with our nearest ones. On the scale that we had fixed beforehand, from the highest peaks of ZnO and MgO, r²SCAN's with a whole hole were 1.0 eV off on average, or 30% of the peaks' spacing, which misses our bar of 15%. That matched different peaks of MgO, so after seeing the spectra we set the scale here on ZnO alone. On it the miss is 0.5 eV (15%) with a whole hole in either functional, which is no fresh test. Half a hole does as well on the oxides, but gives no separate first peak in the hydroxide. The heights weren't checked, and we found no measured spectrum of a film like these or of a defect.", "series": "O K edges: added H atoms in amorphous In–Ga–Zn oxide (In:Ga:Zn = 1:3:6)", "cell": {"name": "cell 8, site 103", "atoms_with_no_defect": "In7 Ga21 Zn42 O84", "side_Å": 12.48, "film's_density_g/cm³": 5.44}, "charge": "+1", "hydrogen_is": "a hydroxyl", "atoms_within_4_Å_of_the_defect_or_described_below,_by_their_numbers_in_this_cell,_xyz_in_Å": "H 154: 0.00 0.00 0.00; O 100: -0.61 0.73 -0.24; O 102: 1.23 -1.15 1.02; Zn 53: 0.58 2.28 -0.14; Zn 31: -1.91 0.66 1.27; Zn 59: -0.38 -2.11 1.55; Ga 16: 2.12 -1.69 -0.51; O 111: -2.09 -1.30 1.37; Zn 33: -1.15 1.15 -2.34; O 103: 2.64 -0.22 -1.45; O 152: 2.49 1.95 0.45; O 121: 0.96 -2.86 -1.25; O 71: 0.34 2.77 1.84; O 134: 0.37 0.69 -3.32; Ga 17: 1.99 2.00 2.20; Ga 19: 2.00 -0.15 -3.16; O 106: -1.82 2.83 -1.64; O 138: 1.53 0.64 3.36; In 4: 2.24 -1.30 2.87; O 149: -2.18 1.20 3.00; Zn 40: 3.84 0.83 -0.32; O 122: -3.83 0.87 0.41; O 73: -3.01 0.46 -2.58; O 114: 1.25 3.51 -1.42", "about_this_form": ["The film doesn't go back once this defect is undone, so its changes include a lasting rearrangement."], "O": "atom 100", "is": "a hydroxyl's O", "neighbours_(and_how_many_O_each_metal_has)": "Zn at 1.96 Å (4 O), Zn at 2.00 Å (4 O), Zn at 2.21 Å (4 O); H at 0.979 Å", "from_the_defect_Å": 0.98, "in_the_perfect_film": "Zn at 1.86 Å (4 O), Zn at 1.87 Å (4 O), Zn at 1.93 Å (4 O)", "moved_from_there_Å": 0.13, "initial-state_shift_in_r²SCAN_eV": 1.17, "of_which_the_change_from_the_perfect_film_eV": 1.82, "absorption_in_the_perfect_film": {"cross-section_in_Mb_at_every_0.5_eV_from_528_eV": {"r²SCAN, whole hole": "0.00 0.00 0.00 0.00 0.01 0.02 0.07 0.15 0.31 0.53 0.79 0.95 0.95 1.03 1.09 0.85 0.65 0.65 0.67 0.63 0.56 0.50 0.47 0.45 0.42 0.39 0.39 0.40 0.41 0.46 0.52 0.48 0.41 0.41 0.43 0.43 0.42 0.44 0.47 0.50 0.48", "r²SCAN, half a hole": "0.00 0.00 0.00 0.01 0.02 0.05 0.11 0.20 0.32 0.48 0.69 0.80 0.85 1.08 1.22 1.08 0.92 0.84 0.78 0.77 0.73 0.67 0.63 0.58 0.50 0.47 0.47 0.47 0.51 0.58 0.57 0.51 0.48 0.49 0.48 0.46 0.46 0.48 0.53 0.57 0.55", "LAK, whole hole": "0.00 0.00 0.00 0.00 0.01 0.03 0.08 0.18 0.35 0.61 0.88 0.97 0.95 1.03 0.98 0.74 0.60 0.62 0.63 0.59 0.55 0.49 0.46 0.44 0.40 0.37 0.37 0.38 0.40 0.45 0.50 0.45 0.40 0.41 0.42 0.42 0.42 0.44 0.46 0.48 0.47"}, "peaks_in_eV_(and_Mb)": {"r²SCAN, whole hole": "534.8 (1.10), 536.9 (0.67), 543.1 (0.52)", "r²SCAN, half a hole": "534.9 (1.22), 542.7 (0.59)", "LAK, whole hole": "534.7 (1.05), 536.8 (0.64), 543.0 (0.50)"}, "edge_eV": {"r²SCAN, whole hole": 531.84, "r²SCAN, half a hole": 531.73, "LAK, whole hole": 531.74}, "mean_energy_eV": {"r²SCAN, whole hole": 538.75, "r²SCAN, half a hole": 538.91, "LAK, whole hole": 538.66}}, "absorption_with_the_defect": {"cross-section_in_Mb_at_every_0.5_eV_from_528_eV": {"r²SCAN, whole hole": "0.00 0.00 0.00 0.00 0.00 0.00 0.00 0.00 0.00 0.01 0.04 0.10 0.21 0.45 0.81 1.18 1.40 1.41 1.44 1.32 1.10 1.05 1.01 0.84 0.66 0.55 0.49 0.46 0.45 0.43 0.40 0.39 0.38 0.37 0.39 0.41 0.36 0.31 0.34 0.39 0.43", "r²SCAN, half a hole": "0.00 0.00 0.00 0.00 0.00 0.00 0.00 0.00 0.01 0.02 0.05 0.10 0.19 0.32 0.52 0.75 0.92 1.11 1.35 1.25 1.07 1.13 1.26 1.24 1.09 0.92 0.82 0.75 0.69 0.61 0.58 0.53 0.50 0.51 0.52 0.46 0.38 0.39 0.43 0.46 0.48", "LAK, whole hole": "0.00 0.00 0.00 0.00 0.00 0.00 0.00 0.00 0.00 0.01 0.04 0.10 0.22 0.48 0.87 1.24 1.40 1.38 1.43 1.31 1.05 0.97 0.93 0.80 0.65 0.54 0.48 0.45 0.43 0.42 0.39 0.39 0.38 0.37 0.39 0.40 0.36 0.32 0.34 0.39 0.43"}, "peaks_in_eV_(and_Mb)": {"r²SCAN, whole hole": "537.0 (1.45)", "r²SCAN, half a hole": "537.1 (1.36), 539.2 (1.27)", "LAK, whole hole": "537.0 (1.44)"}, "edge_eV": {"r²SCAN, whole hole": 534.1, "r²SCAN, half a hole": 534.25, "LAK, whole hole": 534.07}, "mean_energy_eV": {"r²SCAN, whole hole": 539.35, "r²SCAN, half a hole": 540.06, "LAK, whole hole": 539.31}}, "change_from_the_perfect_film_eV": {"edge": {"r²SCAN, whole hole": 2.26, "r²SCAN, half a hole": 2.52, "LAK, whole hole": 2.33}, "mean energy": {"r²SCAN, whole hole": 0.59, "r²SCAN, half a hole": 1.14, "LAK, whole hole": 0.64}}, "run_times": ["r²SCAN ground state, with core levels and field gradients, in VASP, 2 runs (154 to 155 atoms): 494 to 511 s each on 16 vCPUs (AMD EPYC).", "r²SCAN single point with a core hole, and its absorption at that density, in VASP, 2 runs (154 to 155 atoms): 1,892 to 3,766 s each on 16 vCPUs (AMD EPYC, Intel Xeon).", "r²SCAN single point with half a core hole, and its absorption at that density, in VASP, 2 runs (154 to 155 atoms): 1,843 to 1,907 s each on 16 vCPUs (AMD EPYC, Intel Xeon).", "LAK single point with a core hole, and its absorption at that density, in VASP, 2 runs (154 to 155 atoms): 1,502 to 2,740 s each on 16 vCPUs (AMD EPYC).", "LAK ground state, with core levels and field gradients, in VASP, 2 runs (154 to 155 atoms): 692 to 1,072 s each on 16 vCPUs (AMD EPYC, Intel Xeon)."]}